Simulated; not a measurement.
{"formula": "CsLiSi2O5", "space_group": "P2_1", "property": "band gap", "method": {"name": "HSE06, without phonons or spin–orbit coupling, but for the values that name the coupling", "program": "dft"}, "notes": ["Coordinates of k are in the reciprocal axes of the conventional cell."], "structure": {"cell": {"a": 6.244, "b": 4.938, "c": 8.377, "beta": 95.42}, "sites": [["Cs", "2a", 0.0385, 0, 0.178], ["Li", "2a", 0.1282, 0.0071, 0.5858], ["Si", "2a", 0.3726, 0.4799, 0.4353], ["Si", "2a", 0.4482, 0.0418, 0.8883], ["O", "2a", 0.1535, 0.3624, 0.4855], ["O", "2a", 0.2123, 0.994, 0.8095], ["O", "2a", 0.369, 0.493, 0.2389], ["O", "2a", 0.4154, 0.7958, 0.4985], ["O", "2a", 0.4821, 0.3537, 0.9541]], "relaxed_in": "r²SCAN", "starting_structure": "a guess, made by putting other elements into another crystal's structure, and relaxing or resizing it with learned potentials"}, "values": {"band_gap_eV": 6.65, "gap_type": "indirect", "valence_top_at": "zone-boundary point k = (0.5, 0, −0.5)", "conduction_bottom_at": "Γ", "least_direct_gap_eV": 6.74, "least_direct_gap_at": "Γ", "band_gap_with_spin_orbit_eV": 6.64}, "ground_state": {"method": "r²SCAN", "program": "dft", "energy_above_hull_meV_per_atom": 0, "band_gap_eV": 5.59, "magnetic_order": "none"}, "notes_on_the_results": {"notes": ["The gap with spin–orbit coupling is HSE06's, less the 0.01 eV that the coupling takes from the gap in r²SCAN on this structure."], "on_the_method": {"known_error": "In our tests on 19 crystals other than halides to which it gave over 6 eV, HSE06 missed the measured gap, mostly an edge of absorption, by 0.65 eV on average, and was usually too narrow."}}, "run_times": {"this_property": ["HSE06 single point with band energies (18 atoms, 24 k-points, bands at 4 k-points): 18 s on 16 vCPUs (AMD EPYC).", "r²SCAN+SOC single point with band energies (18 atoms, 36 k-points, with a search for the band edges over many further k-points): 33 s on 16 vCPUs (AMD EPYC).", "Together these used 14 vCPU-minutes.", "Of these, the runs added for a study of the band edges with spin–orbit coupling (methods run: r²SCAN+SOC) used 8.8 vCPU-minutes.", "A calculation may also rest on runs that weren't added for it."]}}